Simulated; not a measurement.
{"formula": "Mn3Ni2Pt3", "space_group": "Immm", "property": "magnetocrystalline anisotropy and orbital moments", "method": {"name": "r²SCAN with spin–orbit coupling, in the projected form, by second variation, summed by tetrahedra", "program": "dft", "known_error": "On 20 ferromagnetic metals in our tests, given their measured structures and orders, it had the measured easy direction for 16 and the anisotropy constant within a factor of two for 10, but another order can reverse its sign. r²SCAN has no unique form for spins that can tilt. On 60 random magnets with small cells, in the DFT code but with smearing, older PAW data and coarser k-meshes, the spin–orbit part in its multicollinear form, which we trust less, differed from the projected form's by a median of 21%, and had the other sign for 6. In the projected form, second variation came within 10% of self-consistent runs for 56 of the 58 of those that had both."}, "notes": ["These values belong to the calculated collinear order, which may well not be the real one, and another order would have others.", "The anisotropy is for 0 K, and includes the dipolar energy. We haven't tested the orbital moments against measurements.", "The remaining notes are on the crystal's structure and ground state.", "r²SCAN can give a metal moments that are too large, or that the real one lacks, and can choose the wrong order.", "r²SCAN's large moments on Mn made several metals' volumes over 5% too large in our tests."], "caution": "Some of these results are doubtful; see the notes after them.", "values": {"anisotropy_constant_MJ_per_m3": 0.89, "anisotropy_energy_meV_per_magnetic_atom": 0.2, "easy_axis": "a", "hard_axis": "b", "direction_is_clear_of_the_k_point_error": true, "orbital_moments_μB": {"spins along a": {"Mn1": 0.034, "Mn2": 0.025, "Ni": 0.015, "Pt2": 0.005}, "spins along c": {"Mn1": 0.026, "Mn2": 0.022, "Ni": 0.019, "Pt2": 0.001}}}, "structure": {"cell": {"a": 3.702, "b": 3.885, "c": 15.153}, "sites": [["Mn", "2a", 0, 0, 0], ["Mn", "4j", 0.5, 0, 0.3655], ["Ni", "4i", 0, 0, 0.2522], ["Pt", "2c", 0.5, 0.5, 0], ["Pt", "4j", 0.5, 0, 0.1323]], "relaxed_in": "r²SCAN", "starting_structure": "a calculated one from the Alexandria database"}, "ground_state": {"method": "r²SCAN", "program": "dft", "energy_above_hull_meV_per_atom": 74, "magnetic_order": "antiferromagnetic", "kind_of_order_is_decided_in_this_method": false}, "notes_on_the_results": {"notes": ["In the calculated order, spins are opposed in all of the Mn1–Mn2 pairs at 2.82 Å and in none of the Mn1–Mn1 pairs at 3.70 Å. An element's sites are numbered as they come in the structure. The real crystal's pattern can be another.", "Spin–orbit coupling is added to the collinear state by second variation. In r²SCAN the spin moments within atomic spheres are Mn1 ±4.02, Mn2 ±3.86, Ni ±0.18, Pt2 ±0.08 μB.", "The easiest direction is a. Spins along c cost 0.202 meV per magnetic atom more, and along b, the hardest, 1.191. The barrier between the first two is K = 0.89 MJ/m³, to within about 0.12 from the k-points and how they are summed.", "In meV per magnetic atom, the energy along c less that along a is made of +0.034 from spin–orbit coupling in second variation with smearing, +0.055 from removing the smearing and +0.112 from the dipolar fields between the atoms (without a sample's shape). Half the change in each element's spin–orbit energy is Mn −0.371, Ni −0.103, Pt +0.588. That splits what two elements cause together equally between them, and would add up to the first part if second order were exact. The shares leave out what removing the smearing adds, so they are at best a rough guide to which element causes the anisotropy.", "Orbital moments are means over a site's atoms, projected on orthogonalised (Löwdin) atomic orbitals, in second variation, and positive where parallel to the atom's spin.", "The elements' parts nearly cancel, so second variation may be far off a self-consistent result.", "The dipolar part is summed over the spin density of the run without spin–orbit coupling. It leaves out each atom's field on itself, taking an atom to be all the points that lie nearest to it.", "In its projected form, r²SCAN sees the spin density only along the direction that is being tested, so a tilt of the spins away from that direction has no exchange field.", "The finest k-mesh has 5,400 points. The directions' energies are summed on it by tetrahedra, which have no smearing but converge more slowly with the k-mesh. The density, the spin and orbital moments and the elements' shares have a Gaussian smearing of 0.1 eV. The PAW data and the cutoff, of 627 eV, are the defaults of the DFT code.", "The remaining notes are on the crystal's structure and ground state.", "The magnetic order is undecided, since the lowest states are too close to rank with confidence."]}, "run_times": {"this_property": ["r²SCAN single point (16 atoms, 200 k-points, spin-polarised): 60 s on 8 vCPUs (Intel Xeon).", "NumPy and SciPy, dipolar sum over the spin density: 6 s on 8 vCPUs (Intel Xeon).", "r²SCAN single point with force-theorem magnetic anisotropy, continued from the converged state, 2 runs (16 atoms, 200 k-points, spin-polarised): 8.5 min (1,600-point k-mesh for the non-self-consistent bands) and 24 min (5,400-point k-mesh for the non-self-consistent bands) on 8 vCPUs (Intel Xeon).", "Together these used 4.5 vCPU-hours."]}}